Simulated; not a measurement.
{"formula": "CaPd3As", "space_group": "Imma", "property": "relaxed structure and formation energy", "method": {"name": "r²SCAN", "program": "dft", "known_error": "On compounds other than oxides and halides in our tests, it missed measured formation enthalpies by 0.06 eV per atom and volumes by 1.6% on average. Its competing phases and elements may have used any of our builds. Put on one zero, their energies agreed within 0.13 meV per atom in nine of ten, but about one magnetic run in fifty ended in another state."}, "notes": ["A learned potential took the relaxation's first steps, and DFT finished it. No distortion of lower symmetry was looked for, except any that an order of spins or orbitals brings, so the crystal may be unstable against one.", "The hull is built from a list of measured and predicted phases of these elements, in the same method. Most of those were relaxed by a learned potential and then loosely by DFT, which in a few left the potential's cell as it was.", "In our tests the cohesive energies of 22 transition metals missed by 0.4 eV per atom on average, and a compound carries its elements' errors in proportion.", "The states at the Fermi level are averaged over about 0.1 eV.", "A label such as Pd1 counts that element's sites, in the structure's order.", "The formation energy is relative to fcc Ca, fcc Pd (ferromagnetic in r²SCAN, unlike the real metal; the moments lower that metal by about 10 meV per Pd atom) and black As (not its usual form).", "Our list of phases has no other structure of this formula, so none was compared."], "values": {"formation_energy_eV_per_atom": -0.661, "energy_above_hull_meV_per_atom": 80, "cohesive_energy_eV_per_atom": 4.11, "band_gap_eV": 0.0, "states_at_fermi_level_per_eV_per_atom": 0.3, "unenhanced_sommerfeld_coefficient_mJ_per_K2_per_mol_of_atoms": 0.71, "density_g_per_cm3": 7.75, "volume_Å3_per_atom": 18.61, "magnetic_order": "none", "dimensions_of_bonding": 3, "is_polar": false, "nearest_neighbours_Å": {"Pd–As": 2.44, "Ca–Pd": 2.89}, "neighbours": {"Ca": "11 Pd (7 at 2.89 to 3.07 and 4 at 3.47 Å) and 4 As at 3.40 Å", "Pd1": "2 As at 2.44 Å (112° apart), 6 Pd (4 at 2.82 and 2 at 3.11 Å) and 3 Ca (1 at 2.89 and 2 at 3.07 Å)", "Pd2": "2 As at 2.53 Å, 4 Pd (2 at 2.73 and 2 at 2.82 Å) and 4 Ca (2 at 2.99 and 2 at 3.47 Å) [1 more Pd at 3.38 Å]", "As": "6 Pd (2 at 2.44 and 4 at 2.53 Å) and 4 Ca at 3.40 Å"}, "lowest_mixture_of_other_formulas": [{"formula": "Ca2Pd6As", "space_group": "R-3m", "share_of_atoms": 0.45, "formation_energy_eV_per_atom": -0.716, "structure_is_by_analogy": true}, {"formula": "CaPd4As2", "space_group": "P4_2/mnm", "share_of_atoms": 0.35, "formation_energy_eV_per_atom": -0.704, "structure_is_from": "Alexandria"}, {"formula": "CaPd2As", "space_group": "Pnma", "share_of_atoms": 0.2, "formation_energy_eV_per_atom": -0.866, "structure_is_from": "Alexandria"}], "energy_above_that_mixture_meV_per_atom": 80}, "structure": {"cell": {"a": 5.463, "b": 8.093, "c": 8.417}, "sites": [["Ca", "4e", 0, 0.25, 0.4947], ["Pd", "4e", 0, 0.25, 0.8384], ["Pd", "8g", 0.25, 0.0411, 0.25], ["As", "4a", 0, 0, 0]], "relaxed_in": "r²SCAN", "before_relaxation": {"source": "a calculated one from the Alexandria database", "space_group": "Imma", "cell": {"a": 5.519, "b": 8.019, "c": 8.553}, "sites": [["Ca", "4e", 0, 0.25, 0.4985], ["Pd", "4e", 0, 0.25, 0.8357], ["Pd", "8g", 0.25, 0.0483, 0.25], ["As", "4a", 0, 0, 0]]}}, "notes_on_the_results": {"notes": ["Through its 4 As, Ca shares edges with 4 Ca, and corners with 4 Ca (Ca–As–Ca 180°). That count leaves out Pd.", "No lower state came from starting with parallel spins."]}, "run_times": {"relaxation_and_ground_state": ["The learned potential PET-MAD, first guess at the structure, which DFT may not use (10 atoms): 11 s on 4 vCPUs (AMD EPYC).", "r²SCAN single point, 5 runs (10 atoms): from 9 s (45 k-points, spin-polarised) to 21 s (500 k-points) on 4 vCPUs (Intel Xeon), summing to 73 s.", "r²SCAN relaxation, 2 runs (10 atoms, 8 steps): 14 s (256 k-points) and 20 s (500 k-points) on 16 vCPUs (AMD EPYC).", "r²SCAN single point with band energies (10 atoms, 256 k-points, bands at 195 k-points): 22 s on 16 vCPUs (Intel Xeon).", "Together these used 21 vCPU-minutes."]}}